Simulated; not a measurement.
{"formula": "C12H6F4", "space_group": "P-1", "property": "spin–orbit splittings at the band edges", "method": {"name": "r²SCAN with spin–orbit coupling", "program": "dft", "known_error": "In our tests on 11 semiconductors with no atom heavier than tellurium, r²SCAN's split-off energies were typically 5% under the measured ones (in Carrier and Wei, arXiv:cond-mat/0403409), while its gaps are usually too narrow, and its spin splittings have had only one test against measurement (Sakano et al., arXiv:1205.3005)."}, "notes": ["The bands, and so the gap, were made self-consistent with spin–orbit coupling, with no atom moved.", "The crystal has an inversion, which with time reversal keeps every level twofold, so no band's spins are split.", "Coordinates of k are in the reciprocal axes of the conventional cell.", "The remaining notes are on the crystal's structure and ground state.", "In a crystal of molecules, the gap in r²SCAN+rVV10 was typically 35 to 45% narrower than by G₀W₀ in our tests."], "structure": {"cell": {"a": 5.028, "b": 6.92, "c": 7.423, "alpha": 107.97, "beta": 99.44, "gamma": 107.31}, "sites": [["C", "2i", 0.0719, 0.3208, 0.1528], ["C", "2i", 0.2113, 0.8387, 0.9235], ["C", "2i", 0.3158, 0.457, 0.2205], ["C", "2i", 0.3486, 0.9448, 0.1264], ["C", "2i", 0.3728, 0.9009, 0.8001], ["C", "2i", 0.3907, 0.384, 0.6998], ["H", "2i", 0.2954, 0.3634, 0.818], ["H", "2i", 0.2534, 0.435, 0.6091], ["H", "2i", 0.3844, 0.2252, 0.6057], ["F", "2i", 0.2048, 0.9007, 0.2538], ["F", "2i", 0.2566, 0.8056, 0.6046]], "relaxed_in": "r²SCAN+rVV10", "starting_structure": "a measured one from the Crystallography Open Database"}, "values": {"r²SCAN_gap_without_the_coupling_eV": 2.87, "r²SCAN_gap_with_the_coupling_eV": 2.88, "valence_top_at": "near k = (0.49, −0.43, 0.38)", "conduction_bottom_at": "near k = (−0.5, 0.5, 0.01)", "valence_spin_splitting_meV": 0, "valence_spin_splitting_coefficient_α_eV_Å": 0, "conduction_spin_splitting_meV": 0, "conduction_spin_splitting_coefficient_α_eV_Å": 0}, "ground_state": {"method": "r²SCAN+rVV10", "program": "dft", "energy_above_hull_meV_per_atom": 440, "magnetic_order": "none"}, "notes_on_the_results": {"notes": ["Without the coupling, neither edge is a threefold level that lies clear of the other bands, so no split-off energy is given.", "The remaining notes are on the crystal's structure and ground state.", "Its volume ends 7% smaller than in the measured structure from which it began. The calculation leaves out thermal and zero-point expansion."]}, "run_times": {"this_property": ["r²SCAN single point (22 atoms, 48 k-points): 9 s on 4 vCPUs (AMD EPYC).", "r²SCAN single point (22 atoms, 200 k-points): 7 s on 16 vCPUs (AMD EPYC).", "r²SCAN single point with band energies, 2 runs (22 atoms, 48 k-points): 6 s (bands at 44 k-points) and 10 s (bands at 155 k-points) on 16 vCPUs (AMD EPYC).", "r²SCAN+SOC single point with band energies (22 atoms, 48 k-points, with a search for the band edges over many further k-points): 14 s on 16 vCPUs (AMD EPYC).", "Together these used 10 vCPU-minutes."]}}